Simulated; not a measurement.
{"formula": "CuGaSe2", "space_group": "I-42d", "property": "point defect", "of": {"defect": "Cu on Ga's site"}, "method": {"name": "HSE06 supercell at one k-point, with the atoms relaxed from where r²SCAN left them after a search in PBEsol, and corrected for its size, with r²SCAN's changes of energy in a larger supercell of 128 atoms", "program": "VASP 6.6.1, with our DFT code for the band gap and the permittivities, and pydefect 0.10.1 for the correction", "known_error": "This sort of defect wasn't checked systematically, but donors' levels deeper than 0.1 eV were 0.3 eV from measured ones on average, and anion vacancies' 0.5 eV; those tests had no larger supercell and no relaxation in the hybrid."}, "notes": ["Charges from +2 to −4 were calculated, in a supercell of 48 atoms whose images lie 10.5 Å apart. There, at one mean-value k-point, away from Γ, VASP relaxed 21 defect structures with PBEsol, and then, with r²SCAN, the best at each charge that the defect held. A relaxation stops, often at its first step in the second functional, once it is predicted to gain under 4 meV more in the first or 8 meV in the second, and that gain is counted. One that runs out of steps may have up to 50 meV left. The size correction (after Kumagai and Oba) uses a static permittivity of 11.7 to 12.5 by axis.", "Where Cu has a partly filled d or f shell, its levels are less sure, since its starting structures and spins are r²SCAN's, and a hybrid too can misplace such a shell.", "Only the nearest neighbours are listed, so longer bonds may be left out.", "The remaining notes are on the crystal's structure and ground state.", "r²SCAN puts Cu's and Ag's filled d levels too high, so such a compound's gap is typically 0.6 to 1.1 eV too narrow, and can close."], "caution": "Some of these results are doubtful; see the notes after them.", "values": {"host_band_gap_eV": 1.42, "stable_charges": [0, -1, -2], "further_charges_may_be_stable": true, "transition_levels": [{"charges": "0/-1", "above_valence_band_eV": null, "below_conduction_band_eV": null}, {"charges": "-1/-2", "above_valence_band_eV": 0.8, "below_conduction_band_eV": 0.62}], "capture_of_a_carrier": {"charge_before": -2, "captures": "hole", "zero_phonon_line_eV": 0.8, "relaxation_energy_eV": 0.08, "mean_phonon_energy_meV": null, "huang_rhys_factor": null, "classical_barrier_to_nonradiative_capture_eV": null, "emission_peak_if_radiative_eV": 0.73, "emission_width_at_300_K_eV": 0.15}}, "structure": {"cell": {"a": 5.608, "c": 11.099}, "sites": [["Cu", "4a", 0, 0, 0], ["Ga", "4b", 0, 0, 0.5], ["Se", "8d", 0.2464, 0.25, 0.125]], "relaxed_in": "r²SCAN", "starting_structure": "a measured one from the Crystallography Open Database"}, "ground_state": {"method": "r²SCAN", "program": "our DFT code", "energy_above_hull_meV_per_atom": 0, "magnetic_order": "none"}, "notes_on_the_results": {"notes": ["VASP then relaxed the perfect cell and six of the defect's structures in HSE06, on the same lattice. The perfect cell's atoms moved by up to 0.03 Å, which gained 0.07 eV, and the defect's structures were given the same moves beforehand. The valence-band top is the perfect cell's highest level, moved by r²SCAN's step from its k-point to the true top. The gap of 1.42 eV is HSE06's by our DFT code on r²SCAN's structure, plus the 0.07 eV by which relaxing widened it at the cell's k-point.", "A carrier is widely spread in the hybrid. In so small a cell its exchange with itself and the size correction then make its level too deep, so that isn't settled. In our tests such acceptors came out 0.15 to 0.35 eV deeper than measured.", "A charge of +1 isn't counted, since its last carriers are probably the band's own, which only so small a cell holds near the defect.", "With r²SCAN, VASP also relaxed the states that are stable or nearly so in a larger supercell, of 128 atoms whose images lie 15.8 Å apart, and corrected them likewise. That changed their energies by +0.03 eV at −1 and −0.02 eV at −2. HSE06 wasn't run in that cell, and its energies at those charges are given the same changes.", "As the Fermi level rises through the gap, the defect's charge seems to go from +1 to 0, then −1, then −2. (+1/0) isn't settled, and came out 0.01 eV above the valence-band top and 1.41 eV below the conduction-band bottom. (0/−1) isn't settled, and came out 0.27 eV above the valence-band top and 1.15 eV below the conduction-band bottom. (−1/−2) lies 0.80 eV above the valence-band top and 0.62 eV below the conduction-band bottom.", "Counting from the valence-band top, the study from r²SCAN's energies, in HSE06's gap of 1.35 eV on r²SCAN's structure, has (0/−1) not settled; (−1/−2) at 1.08 eV.", "At a charge of −2, it has 4 Se at 2.40 Å, where Ga had 4 Se at 2.42 Å. At a charge of −1, with one unpaired electron and 47% of the atoms' spin on one Cu and two Se, it has 4 Se at 2.39 to 2.42 Å, where Ga had 4 Se at 2.42 Å. At a charge of 0, it has 4 Se at 2.40 Å, where Ga had 4 Se at 2.42 Å. At a charge of +1, with one unpaired electron and 53% of the atoms' spin on three Cu and three Se, it has 4 Se at 2.40 Å, where Ga had 4 Se at 2.42 Å.", "The defect's own relaxation in HSE06 gained 0.02 eV at +2, 0.01 eV at +1, 0.01 eV at 0, 0.42 eV at −1 and 0.01 eV at −2. At a charge of +1 and 0 a carrier has a wide orbital, which in so small a cell gains up to 0.12 eV too much by exchange with itself, so it may be bound that much less.", "At a charge of −2 the defect can capture a hole from the valence-band top, which frees 0.80 eV. The atoms then move, by 1.1 amu^½ Å in mass-weighted distance, and give 0.08 eV to phonons, so the emission peaks at 0.73 eV. Of that relaxation, 0.04 eV is the correction for the cell's size, mostly for the ions' polarisation beyond it. The motion and its forces are only those within the cell. They relax too little within the cell for the phonons' energy to be told from noise, but by a classical estimate the band is 0.15 eV wide at half its height at 300 K. As it came, that energy is 26 meV, for a Huang–Rhys factor of 2.9, which is only for information. The two states' parabolas cross 1.7 eV up, which is the classical barrier to capture without light. Any error in HSE06's gap passes into these energies. With so little relaxation the barrier can't be told from noise either. In our one test, HSE06 put the emission of C in GaN 0.6 eV too low."]}, "run_times": {"this_property": ["Our DFT code, r²SCAN single point (8 atoms, 75 k-points): 12 s on 4 vCPUs (Intel Xeon).", "Our DFT code, HSE06 single point with band energies (8 atoms, 5×5×5 k-mesh, bands at 1 k-point): 2.5 min on 16 vCPUs (Intel Xeon).", "Our DFT code, r²SCAN single point with band energies (8 atoms, 5×5×5 k-mesh, bands at 4 k-points): 17 s on 4 vCPUs (Intel Xeon).", "Our DFT code, r²SCAN DFPT Γ-point phonons, permittivity and Born charges with their ground state (8 atoms, 245 k-points, 245-point k-mesh for the density and further k-points of its own for the field's response): 2.4 min on 16 vCPUs (Intel Xeon).", "pydefect, finite-size charge corrections, 32 runs: 1 to 3 s each on 4 vCPUs, summing to 71 s.", "Its runs, timed or not, include those on the perfect crystal, and the semilocal search for the defect's structures."]}}